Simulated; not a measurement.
{"formula": "Cs2K2TiO4", "space_group": "I-42m", "property": "relaxed structure and formation energy", "method": {"name": "r²SCAN+rVV10", "program": "dft"}, "notes": ["A learned potential took the relaxation's first steps, and DFT finished it. No distortion of lower symmetry was looked for, except any that an order of spins or orbitals brings, so the crystal may be unstable against one.", "The hull is built from a list of measured and predicted phases of these elements, in the same method. Most of those were relaxed by a learned potential and then loosely by DFT, which in a few left the potential's cell as it was.", "In our tests the cohesive energies of 22 transition metals missed by 0.4 eV per atom on average, and a compound carries its elements' errors in proportion.", "Our list of phases has no other structure of this formula, so none was compared.", "In a wide-gap oxide of Ti, V, Nb, Ta, Mo or W, the gap in r²SCAN+rVV10 is typically 0 to 15% below the measured edge of absorption, by our tests."], "structure": {"cell": {"a": 6.395, "c": 11.274}, "sites": [["Cs", "4e", 0, 0, 0.3111], ["K", "4c", 0, 0.5, 0], ["Ti", "2a", 0, 0, 0], ["O", "8i", 0.1655, 0.1655, 0.0934]], "relaxed_in": "r²SCAN+rVV10", "before_relaxation": {"source": "a calculated one, made by putting other elements into a structure from the Materials Project or the Crystallography Open Database and relaxing it with the learned potential PET-OMat", "space_group": "I-42m", "cell": {"a": 6.501, "c": 11.925}, "sites": [["Cs", "4e", 0, 0, 0.2969], ["K", "4c", 0, 0.5, 0], ["Ti", "2a", 0, 0, 0], ["O", "8i", 0.1639, 0.1639, 0.09]]}}, "values": {"formation_energy_eV_per_atom": -2.222, "energy_above_hull_meV_per_atom": 76, "cohesive_energy_eV_per_atom": 4.41, "band_gap_eV": 3.25, "gap_is_direct": false, "least_direct_gap_eV": 3.27, "density_g_per_cm3": 3.28, "volume_Å3_per_atom": 25.61, "magnetic_order": "none", "dimensions_of_bonding": 3, "is_polar": false, "nearest_neighbours_Å": {"Ti–O": 1.83, "K–O": 2.61, "Cs–O": 2.88}, "neighbours": {"Cs": "4 O (2 at 2.88 and 2 at 3.21 Å) [CsO₄, with angles of 63, 107 and 141°]", "K": "4 O at 2.61 Å [KO₄, with angles of 70 and 132°]", "Ti": "4 O at 1.83 Å [TiO₄ tetrahedron]", "O": "1 Ti at 1.83 Å, 2 K at 2.61 Å and 2 Cs at 2.88 and 3.21 Å"}, "shortest_distances_of_other_pairs_Å": {"K–Ti": 3.2, "Cs–Ti": 3.51, "Cs–K": 3.84}, "lowest_mixture_of_other_formulas": [{"formula": "Cs4TiO4", "space_group": "P2_1/c", "share_of_atoms": 0.5, "formation_energy_eV_per_atom": -2.286, "structure_is_by_analogy": true}, {"formula": "K4TiO4", "space_group": "P-1", "share_of_atoms": 0.5, "formation_energy_eV_per_atom": -2.309, "structure_is_from": "the Materials Project"}], "energy_above_that_mixture_meV_per_atom": 76}, "notes_on_the_results": {"notes": ["The formation energy is relative to bcc Cs, bcc K, ω-Ti (lower in r²SCAN+rVV10 than its usual form) and O₂ molecules.", "No moments survive from a start with parallel spins.", "The band gap is indirect, from the zone-boundary point k = (0, 0, 1) to Γ. The least direct gap lies at Γ. Here k is in the reciprocal axes of the conventional cell."], "on_the_method": {"known_error": "On compounds with a large volume per atom in our tests, it missed measured formation enthalpies by 0.06 eV per atom and volumes by 1.7% on average. Its competing phases and elements may have used any of our builds. Put on one zero, their energies agreed within 0.13 meV per atom in nine of ten, but about one magnetic run in fifty ended in another state."}}, "run_times": {"relaxation_and_ground_state": ["r²SCAN+rVV10 single point, 2 runs (9 atoms): 19 s (36 k-points, spin-polarised) and 26 s (200 k-points) on 4 vCPUs (Intel Xeon).", "r²SCAN+rVV10 relaxation (9 atoms, 36 k-points, 7 steps): 17 s on 4 vCPUs (Intel Xeon).", "r²SCAN+rVV10 single point with band energies, 2 runs (9 atoms, 36 k-points): 13 s (bands at 12 k-points) and 15 s (bands at 49 k-points) on 4 vCPUs (Intel Xeon).", "Together these used 6.0 vCPU-minutes."]}}